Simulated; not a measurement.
{"formula": "Sc3Mg2Zr2", "space_group": "Cmmm", "property": "orbital make-up of the electronic states", "method": {"name": "r²SCAN, with Löwdin's projections of the states", "program": "our DFT code", "known_error": "In our tests on 61 crystals, our DFT code and VASP agreed within 0.05 eV on a centre and 1 point on a share nine times in ten, but another choice of orbitals often changes a share by 10 to 60% of itself, and typically moves a centre by 0.1 eV, or by 0.3 for an early metal's d and 0.7 for a metal's p."}, "notes": ["Our DFT code projects the states on free atoms' orbitals, made orthogonal by Löwdin's method, and our own script averages over energy, so counts and shares are approximate.", "A shell's centre is the mean energy of the middle 80% of its filled states, over all its element's atoms, and its marks are the means around their 10% and 90% points. Its count includes its share of the bonds, so a formally empty shell has one too.", "Energies are from the Fermi level, and states are counted down to −17 eV. A shell may have gaps between its marks, so its centre is a mean and needn't be a level. Weight in a distant band can pull a mark far out, and the centre too.", "Densities of states are of both spins, and are converged to about 5%, except beside narrow peaks and in dips. Those at the Fermi level are averaged over about 0.1 eV, so beside a steep edge they take in its tail.", "The rest of the states lies in shells that aren't named, such as most elements' outer s, or in no orbital, as between the atoms. Most metals' empty p shells aren't projected on, so their neighbours' counts and shares take in part of that weight.", "The d shell of Sc is wide enough to take in part of the neighbours' states, so its weight in the filled states and at the Fermi level can be too high."], "structure": {"cell": {"a": 4.957, "b": 21.402, "c": 3.14}, "sites": [["Sc", "2a", 0, 0, 0], ["Sc", "4i", 0, 0.1498, 0], ["Mg", "4j", 0, 0.427, 0.5], ["Zr", "4j", 0, 0.2778, 0.5]], "relaxed_in": "r²SCAN", "starting_structure": "a calculated one from the Alexandria database"}, "values": {"filled_shells": {"Sc 3d": {"electrons_per_atom": 1.9, "centre_eV": -1.01, "lower_mark_eV": -2.4, "upper_mark_eV": -0.2}, "Zr 4d": {"electrons_per_atom": 3.4, "centre_eV": -1.33, "lower_mark_eV": -2.5, "upper_mark_eV": -0.4}}, "states_at_the_fermi_level_per_eV_per_atom": 0.72, "mean_states_per_eV_per_atom_in_ranges_from_the_fermi_level": {"−1.5 to 0 eV": 1.01, "−0.3 to 0 eV": 0.75, "0 to 0.3 eV": 0.97, "0 to 1.5 eV": 1.11}, "shares_at_the_fermi_level_percent": {"Sc 3d": 55, "Zr 4d": 26, "the rest": 19}, "states_at_the_fermi_level_per_eV_per_atom_of_its_element": {"Sc 3d": 0.92, "Zr 4d": 0.65}}, "ground_state": {"method": "r²SCAN", "program": "our DFT code", "energy_above_hull_meV_per_atom": 46, "magnetic_order": "none"}, "notes_on_the_results": {"notes": ["Within 1.5 eV of the Fermi level the density of states, per eV and atom and averaged over about 0.1 eV, is highest (1.43) at +1.45 eV. Within 1.5 eV of the Fermi level it is lowest (0.64) at −0.10 eV."]}, "run_times": {"this_property": ["Our DFT code, r²SCAN single point with density of states (7 atoms, 704 k-points, 4,116-point k-mesh for the density of states): 30 s on 16 vCPUs (AMD EPYC)."]}}